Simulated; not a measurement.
{"formula": "C4H8MoNO3S2", "space_group": "P2_1", "property": "orbital make-up of the electronic states", "method": {"name": "r²SCAN+rVV10, with Löwdin's projections of the states", "program": "our DFT code", "known_error": "In our tests on 61 crystals, our DFT code and VASP agreed within 0.05 eV on a centre and 1 point on a share nine times in ten, but another choice of orbitals often changes a share by 10 to 60% of itself, and typically moves a centre by 0.1 eV, or by 0.3 for an early metal's d and 0.7 for a metal's p."}, "notes": ["Our DFT code projects the states on free atoms' orbitals, made orthogonal by Löwdin's method, and our own script averages over energy, so counts and shares are approximate.", "A shell's centre is the mean energy of the middle 80% of its filled states, over all its element's atoms, and its marks are the means around their 10% and 90% points. Its count includes its share of the bonds, so a formally empty shell has one too.", "What a shell has below the lowest energy that is counted, as in the 2s bands of N, O and F, is left out, so its count can be short.", "Energies are from the valence-band top, and states are counted down to −12 eV. A shell may have gaps between its marks, so its centre is a mean and needn't be a level. Weight in a distant band can pull a mark far out, and the centre too.", "The shares of the highest filled and the lowest empty state are means over any states that are degenerate with them. Those within 0.3 eV can differ, since a flatter band nearby can outweigh that state.", "The rest of the states lies in shells that aren't named, such as most elements' outer s, or in no orbital, as between the atoms. Most metals' empty p shells aren't projected on, so their neighbours' counts and shares take in part of that weight.", "The remaining notes are on the crystal's structure and ground state.", "In a crystal of molecules, the gap in r²SCAN+rVV10 was typically 35 to 45% narrower than by G₀W₀ in our tests."], "values": {"filled_shells": {"N 2p": {"electrons_per_atom": 3.9, "centre_eV": -6.03, "lower_mark_eV": -9.0, "upper_mark_eV": -2.7}, "H 1s": {"electrons_per_atom": 0.6, "centre_eV": -5.84, "lower_mark_eV": -9.6, "upper_mark_eV": -2.9}, "Mo 4d": {"electrons_per_atom": 4.4, "centre_eV": -3.11, "lower_mark_eV": -6.2, "upper_mark_eV": -0.2}, "C 2p": {"electrons_per_atom": 2.6, "centre_eV": -5.77, "lower_mark_eV": -9.1, "upper_mark_eV": -3.0}, "O 2p": {"electrons_per_atom": 4.4, "centre_eV": -4.09, "lower_mark_eV": -7.8, "upper_mark_eV": -1.7}, "S 3p": {"electrons_per_atom": 4.4, "centre_eV": -1.77, "lower_mark_eV": -4.4, "upper_mark_eV": -0.2}}, "shares_within_0.3_eV_of_the_valence_band_top_percent": {"S 3p": 57, "Mo 4d": 30, "O 2p": 4, "H 1s": 2, "C 2p": 2, "N 2p": 1, "the rest": 3}, "shares_within_0.3_eV_of_the_conduction_band_bottom_percent": {"Mo 4d": 60, "O 2p": 23, "S 3p": 8, "N 2p": 3, "H 1s": 1, "C 2p": 1, "the rest": 5}, "shares_of_the_highest_filled_state_percent": {"S 3p": 72, "Mo 4d": 11, "O 2p": 7, "C 2p": 3, "H 1s": 3, "N 2p": 1, "the rest": 3}, "shares_of_the_lowest_empty_state_percent": {"Mo 4d": 59, "O 2p": 23, "S 3p": 9, "N 2p": 3, "H 1s": 1, "C 2p": 1, "the rest": 5}}, "structure": {"cell": {"a": 8.871, "b": 5.628, "c": 17.417, "beta": 92.32}, "sites": [["N", "2a", 0.0164, -0.0104, 0.3773], ["N", "2a", 0.441, 0.9732, 0.8897], ["H", "2a", -0.0063, 0.3081, 0.6274], ["H", "2a", 0.0326, 0.2923, 0.9509], ["H", "2a", 0.0578, 0.5495, 0.5838], ["H", "2a", 0.087, 0.8383, 0.9697], ["H", "2a", 0.1244, 0.9884, 0.0593], ["H", "2a", 0.1322, 0.3855, 0.4602], ["H", "2a", 0.2477, 0.9859, 0.3604], ["H", "2a", 0.2138, 0.3437, 0.1735], ["H", "2a", 0.3019, 0.3724, 0.4103], ["H", "2a", 0.2905, 0.9511, 0.6243], ["H", "2a", 0.3256, 0.5792, 0.2102], ["H", "2a", 0.3736, 0.2813, 0.0665], ["H", "2a", 0.3963, 0.9658, 0.9431], ["H", "2a", 0.4196, 0.7503, 0.5828], ["H", "2a", 0.4169, 0.1398, 0.8693], ["H", "2a", 0.4767, 0.0488, 0.6062], ["Mo", "2a", 0.0475, 0.6397, 0.7372], ["Mo", "2a", 0.3237, 0.6832, 0.8211], ["C", "2a", 0.0818, 0.8264, 0.032], ["C", "2a", 0.1707, 0.052, 0.4032], ["C", "2a", 0.1837, 0.3204, 0.4086], ["C", "2a", 0.2115, 0.9366, 0.4801], ["C", "2a", 0.318, 0.6531, 0.0627], ["C", "2a", 0.3289, 0.4093, 0.1798], ["C", "2a", 0.3843, 0.9352, 0.5862], ["C", "2a", 0.3946, 0.4404, 0.1015], ["O", "2a", 0.0649, 0.9673, 0.2111], ["O", "2a", 0.1347, 0.7873, 0.5101], ["O", "2a", 0.1698, 0.6257, 0.0596], ["O", "2a", 0.3126, 0.4958, 0.8965], ["O", "2a", 0.3397, 0.0226, 0.5104], ["O", "2a", 0.3841, 0.8293, 0.0419], ["S", "2a", 0.0885, 0.458, 0.3252], ["S", "2a", 0.1289, 0.9533, 0.8162], ["S", "2a", 0.2714, 0.4518, 0.7121], ["S", "2a", 0.4395, 0.1995, 0.2383]], "relaxed_in": "r²SCAN+rVV10", "starting_structure": "a measured one from the Crystallography Open Database"}, "ground_state": {"method": "r²SCAN+rVV10", "program": "our DFT code", "energy_above_hull_meV_per_atom": 185, "magnetic_order": "none"}, "run_times": {"this_property": ["Our DFT code, r²SCAN+rVV10 single point with density of states (76 atoms, 45 k-points, 280-point k-mesh for the density of states): 11 min on 16 vCPUs (Intel Xeon)."]}}